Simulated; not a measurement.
{"material": "amorphous HfAl₂O₅", "defect": "I in place of O", "method": "These results are calculated by density functional theory, in the hybrid HSE06 unless a key names another functional. The film is modelled by 6 periodic cells, with no surface, which were chosen from 8 for a low energy and a wide gap. First the learned potential PET-MAD-S 1.6 quenched them from the melt at about 70 K/ps, with springs to keep hot anions from pairing. r²SCAN then aged each by keeping whichever of over 100 local disturbances lowered it, and r²SCAN+rVV10 relaxed it to zero stress. Plain r²SCAN then relaxed its atoms once more. Each site is a random O atom of a cell. The film only relaxes about the defect, and isn't melted or annealed with it, so an impurity that was there during growth may be bonded otherwise. Our plane-wave PAW DFT code relaxed each charge at fixed volume and spin, first in r²SCAN (500 eV) from distorted starts and from the neighbouring charges' structures, and then in HSE06 (450 eV) from the best of those, at the k-point (¼, ¼, ¼), with Γ too for the band edges. Spin–orbit coupling and zero-point motion are left out. Charged cells have Kumagai and Oba's correction, and vertical levels that of Gake et al., both in our own code, with the film's dielectric constants from perturbation theory in r²SCAN, at Γ in one to three of its cells.", "known_error": "In our tests, mostly on vacancies, H and main-group guests in oxides and nitrides, a site's thermodynamic level in HSE06 moved by 0.05 eV in VASP at the same structures (root mean square), by 0.2 in a cell four times as large, and by 0.2 with 60% more starts, which moved a mean of six sites by 0.1. Most hardly moved, and a few by 1 eV or more. Those starts moved HSE06's vertical levels by 0.4 eV, and formation energies in both HSE06 and r²SCAN by 0.2, apart from two sites in Si₃N₄. Where we compared them, HSE06's gaps of such cells lay from about 1.5 eV under measured ones (SiO₂ and AlN) to about 1 over (Nb₂O₅), so whether a level near an edge is in a real film's gap isn't settled.", "check_against_measurements": "In HSE06, eleven vertical levels in amorphous oxides were 0.9 eV from measured absorption, photoemission and detrapping energies (root mean square), which misses our bar of 0.6, though an absorption also has the attraction that these leave out. The error in a change was 1.2 eV, against 2.1 for predicting none. HSE06's thermodynamic levels in two silicate glasses failed against redox potentials in melts: under 80% of pairs were in order, and changes were worse than predicting none. A melt compensates each charge and these cells don't, and the errors follow the defect's charge, by about 1 eV for each unit.", "definitions": "A level is the Fermi level at which two relaxed charges are equal in energy, whatever barrier lies between them. A vertical level keeps the atoms of its first charge, and has no attraction between electron and hole. Each method's edges are its own highest filled and lowest empty levels of the same cell with nothing added. They can be tail states, and they and the film's own traps can lie on the miscoordinated atoms that a fast quench leaves. U is the level at which a charge gains an electron less that at which it loses one. It is given only at sites where every carrier is on or beside the defect, so its mean needn't be the difference of the mean levels. A carrier counts as spread if under about half of it lies in a sphere of 15 atoms' volume. So small a cell can't hold a shallow, hydrogen-like state. A state with no unpaired electron is spin-restricted. Each method has its own state of each charge, which is the lowest that it found, except that one with a spread carrier has to be 0.7 eV lower to count, and one with a carrier trapped elsewhere 0.5 eV. Charges that weren't tried can be lower, as the film itself can trap further carriers. A bond is any contact within 0.45 Å of the covalent radii's sum that no third atom bridges at over 80°. Formation energies have the Fermi level at the method's own valence edge, and exchange atoms with solid I₂ and O₂ molecules. They leave out what the glass itself gained, where undoing the defect shows a gain. An atom's spin or share is that in its Voronoi cell.", "charges_tried": ["+1", "0", "−1"], "site": "5 of 6", "place_angstrom": [4.14, 7.57, 0.55], "bonds_of_the_O_that_was_there_in_r2scan": "Al at 1.78, Al at 1.88, Hf at 2.07 Å", "the_host_cells_atoms_by_number_of_bonds_in_r2scan": {"Al": {"4": 15, "5": 12, "6": 1}, "Hf": {"5": 1, "6": 10, "7": 3}, "O": {"2": 6, "3": 56, "4": 8}}, "structure_before_relaxing_made_from_the_r2scan_host": {"lattice_angstrom": [[10.618, 0.159, -0.004], [0.159, 11.308, 0.23], [-0.005, 0.229, 10.898]], "positions_angstrom": {"Al1": [0.99, 9.96, 5.15], "Al2": [2.52, 11.26, 3.13], "Al3": [4.6, 9.72, 4.42], "Al4": [9.24, 10.96, 9.61], "Al5": [4.25, 2.27, 3.97], "Al6": [3.45, 5.4, 7.94], "Al7": [0.37, 10.29, 1.71], "Al8": [7.95, 9.86, 1.03], "Al9": [1.33, 5.86, 6.26], "Al10": [2.02, 4.98, 10.68], "Al11": [8.77, 0.58, 6.3], "Al12": [4.76, 6.37, 10.6], "Al13": [8.96, 1.45, 0.62], "Al14": [5.3, 5.09, 2.77], "Al15": [1.32, 0.73, 10.4], "Al16": [6.18, 1.04, 2.01], "Al17": [0.28, 8.64, 10.12], "Al18": [4.34, 3.21, 1.13], "Al19": [1.11, 1.17, 5.49], "Al20": [1.08, 3.37, 8.15], "Al21": [9.32, 8.65, 3.55], "Al22": [3.36, 9.65, 9.55], "Al23": [10.14, 5.83, 8.77], "Al24": [3.46, 7.29, 4.1], "Al25": [6.49, 0.38, 4.96], "Al26": [2.28, 7.64, 0.85], "Al27": [2.99, 8.5, 6.92], "Al28": [2.62, 1.19, 8.22], "Hf29": [7.99, 7.47, 10.2], "Hf30": [9.93, 8.75, 7.07], "Hf31": [6.82, 5.94, 7.63], "Hf32": [9.13, 1.92, 3.62], "Hf33": [6.51, 9.34, 7.4], "Hf34": [1.32, 2.82, 2.35], "Hf35": [6.52, 7.05, 4.59], "Hf36": [5.72, 0.67, 9.84], "Hf37": [5.57, 2.73, 7.17], "Hf38": [8.48, 2.88, 8.6], "Hf39": [5.12, 9.12, 1.51], "Hf40": [1.18, 5.87, 3.1], "Hf41": [9.1, 4.32, 5.71], "Hf42": [8.8, 5.41, 2.33], "O43": [9.84, 7.03, 2.91], "O44": [-0.4, 8.75, 5.03], "O45": [10.76, 5.18, 5.09], "O46": [4.16, 9.29, 8.01], "O47": [4.97, 4.94, 0.99], "O48": [6.89, 5.74, 3.03], "O49": [3.45, 5.52, 9.72], "O50": [10.42, 11.64, 10.9], "O51": [6.49, 10.65, 1.79], "O52": [8.18, 5.79, 0.59], "O53": [8.33, 10.14, 6.82], "O54": [2.52, 7.51, 2.63], "O55": [5.89, 7.5, 6.52], "O56": [1.64, 2.17, 9.41], "O57": [6.76, 1.24, 6.45], "O58": [10.59, 6.75, 7.27], "O59": [5.05, 4.78, 7.62], "O60": [10.23, 1.65, 1.87], "O61": [4.64, 5.96, 4.13], "O62": [2.31, 4.28, 3.22], "O63": [3.49, 8.68, 5.24], "O64": [6.07, 6.77, 9.51], "O65": [2.81, 6.82, 7.22], "O66": [4.97, 3.37, 2.82], "O67": [10.62, 11.42, 5.97], "O68": [7.7, 8.43, 4.06], "O69": [5.77, 10.23, 5.6], "O70": [8.99, 0.97, 8.14], "O71": [7.84, 5.96, 5.76], "O72": [7.95, 7.96, 8.06], "O73": [8.13, 0.37, 4.42], "O74": [9.1, 2.97, 10.39], "O75": [10.39, 9.83, 8.73], "O76": [0.83, 8.78, 0.91], "O77": [2.26, -0.05, 4.84], "O78": [2.14, 8.4, 9.92], "O79": [8.38, 5.52, 8.87], "O80": [8.55, 3.84, 3.77], "O81": [9.14, 2.3, 5.74], "O82": [1.06, 10.2, 3.36], "O83": [5.16, 8.28, 3.45], "O84": [6.88, 8.38, 0.8], "O85": [0.81, 4.68, 9.48], "O86": [9.29, 9.92, 2.24], "O87": [1.63, 1.9, 6.98], "O88": [1.64, 6.0, 0.91], "O89": [4.33, 1.43, 8.38], "O90": [7.76, 1.75, 1.97], "O91": [5.18, 1.71, 0.68], "O92": [10.57, 4.48, 2.12], "O93": [4.48, 10.43, 10.74], "O94": [1.75, 0.12, 1.15], "O95": [4.0, 10.35, 2.89], "O96": [7.82, 0.41, 10.65], "O97": [10.08, 7.26, 9.83], "O98": [0.55, 2.11, 4.11], "O99": [2.31, 11.07, 9.36], "O100": [10.04, 3.94, 7.63], "O101": [2.12, 4.47, 7.22], "O102": [8.93, 9.39, 10.57], "O103": [7.35, 3.9, 7.08], "O104": [2.63, 3.32, 0.68], "O105": [5.53, 1.03, 3.66], "O106": [4.38, 2.61, 5.63], "O107": [2.01, 6.57, 4.81], "O108": [2.95, 1.66, 2.95], "O109": [6.58, 10.49, 9.0], "O110": [6.56, 2.34, 9.05], "O111": [1.36, 9.09, 6.71], "I112": [4.14, 7.57, 0.55]}}, "gap_in_hse06_ev": 5.74, "gap_in_r2scan_ev": 4.64, "levels": [{"charges": "+1/0", "above_valence_edge_in_hse06_ev": 5.14, "below_conduction_edge_in_hse06_ev": 0.6, "above_valence_edge_in_r2scan_ev": 4.28, "notes_on_hse06": ["Here a carrier lies mainly on the film's atoms beyond the defect's first neighbours at charge 0, in a trap that the film has anyway or that the defect made."]}, {"charges": "0/−1", "above_valence_edge_in_hse06_ev": 4.95, "below_conduction_edge_in_hse06_ev": 0.79, "above_valence_edge_in_r2scan_ev": 4.19, "notes_on_hse06": ["Here a carrier lies mainly on the film's atoms beyond the defect's first neighbours at charge 0, in a trap that the film has anyway or that the defect made."]}, {"charges": "+1/−1", "above_valence_edge_in_hse06_ev": 5.05, "below_conduction_edge_in_hse06_ev": 0.7, "above_valence_edge_in_r2scan_ev": 4.24}], "vertical_levels": [{"from_charge": "−1", "to_charge": "0", "above_valence_edge_in_hse06_ev": 2.71, "below_conduction_edge_in_hse06_ev": 3.03}], "states_in_hse06": [{"charge": "+1", "unpaired_electrons": 0, "lowest_of_the_charges_tried_at_fermi_levels": "below 5.05 eV", "formation_energy_in_r2scan_ev": 3.9, "correction_included_in_hse06_ev": 0.24, "bonds_of_the_added_I": "Al at 2.69, Al at 2.82, Hf at 2.95 Å", "unpaired_electrons_tried_in_either_method": [0], "starts": {"HSE06": 1, "r²SCAN": 8}, "largest_force_ev_per_angstrom": 0.046, "relaxed_positions_of_atoms_that_moved_over_0.15_angstrom": {"Al1": [0.7, 9.76, 5.1], "Al2": [2.59, 11.29, 2.86], "Al3": [4.36, 10.19, 4.63], "Al5": [4.14, 1.96, 3.89], "Al11": [8.93, 0.57, 6.34], "Al12": [5.1, 5.04, 9.88], "Al14": [5.05, 4.49, 3.82], "Al16": [6.2, 0.73, 2.11], "Al18": [4.14, 2.68, 1.1], "Al19": [1.39, 1.16, 5.39], "Al21": [9.24, 8.53, 3.43], "Al22": [3.23, 9.45, 9.57], "Al24": [3.47, 7.48, 4.22], "Al25": [6.59, 0.24, 5.06], "Al26": [2.32, 7.85, 0.79], "Al27": [2.81, 8.54, 6.91], "Hf29": [7.92, 7.35, 10.37], "Hf30": [9.74, 8.65, 7.16], "Hf31": [7.0, 5.99, 7.64], "Hf33": [6.34, 9.39, 7.59], "Hf34": [1.24, 3.01, 2.35], "Hf35": [6.43, 6.92, 4.69], "Hf36": [5.76, 1.13, 9.78], "Hf37": [5.65, 2.85, 6.98], "Hf38": [8.62, 3.03, 8.61], "Hf39": [5.15, 8.86, 1.84], "Hf40": [1.31, 6.0, 2.94], "Hf42": [8.7, 5.59, 2.68], "O43": [10.12, 7.11, 2.88], "O44": [-0.79, 8.79, 5.03], "O46": [4.02, 9.2, 8.03], "O47": [5.05, 3.22, -0.34], "O48": [6.73, 5.15, 3.77], "O49": [3.41, 5.49, 9.57], "O51": [6.59, 10.32, 2.11], "O52": [8.16, 5.8, 0.89], "O53": [8.22, 10.19, 7.01], "O54": [2.77, 7.66, 2.56], "O59": [5.1, 4.82, 7.83], "O61": [4.51, 6.02, 4.6], "O63": [3.25, 8.99, 5.27], "O64": [6.25, 6.36, 9.55], "O65": [2.78, 6.84, 7.06], "O66": [4.92, 3.13, 2.66], "O67": [10.85, 11.45, 5.9], "O68": [7.76, 7.6, 3.36], "O69": [5.72, 10.22, 5.8], "O71": [8.08, 6.19, 5.86], "O72": [7.88, 7.96, 8.24], "O73": [8.23, 0.24, 4.54], "O77": [3.0, 0.49, 4.69], "O78": [1.92, 8.31, 9.79], "O79": [8.53, 5.32, 8.86], "O80": [8.78, 3.76, 3.73], "O82": [1.13, 10.32, 3.46], "O83": [5.15, 8.33, 3.82], "O84": [6.79, 8.41, 0.62], "O87": [1.83, 1.87, 6.91], "O88": [1.76, 6.14, 0.85], "O89": [4.38, 1.68, 8.23], "O90": [7.76, 1.52, 2.06], "O91": [5.03, 1.04, 0.8], "O92": [10.58, 4.69, 2.16], "O93": [3.8, 9.13, 11.22], "O94": [1.71, -0.05, 1.03], "O97": [9.98, 7.21, 9.94], "O98": [0.69, 2.05, 4.07], "O99": [2.58, 11.1, 9.47], "O100": [10.16, 3.83, 7.49], "O103": [7.37, 4.0, 6.92], "O105": [5.51, 0.77, 3.76], "O106": [4.69, 3.16, 5.15], "O107": [1.88, 6.82, 4.72], "O108": [2.98, 1.68, 2.51], "O109": [6.06, 10.65, 9.13], "O110": [6.72, 2.5, 8.81], "O111": [1.13, 8.98, 6.65], "I112": [4.96, 5.95, 1.41]}}, {"charge": "0", "unpaired_electrons": 1, "carriers": "some trapped elsewhere in the film", "formation_energy_in_r2scan_ev": 8.18, "bonds_of_the_added_I": "Al at 2.69, Al at 2.86, Hf at 2.92 Å", "atoms_with_most_spin": [{"atom": "Hf31", "spin": 0.33, "from_the_added_atom_angstrom": 5.1, "bonds": "O at 2.11, O at 2.12, O at 2.12, O at 2.16, O at 2.17, O at 2.28, O at 2.29 Å"}, {"atom": "Hf35", "spin": 0.27, "from_the_added_atom_angstrom": 3.8, "bonds": "O at 2.03, O at 2.06, O at 2.09, O at 2.13, O at 2.16, O at 2.16 Å"}], "other_minima": [{"uncorrected_energy_over_this_in_hse06_ev": 0.51, "unpaired_electrons": 1, "carriers": "on or beside the defect"}, {"uncorrected_energy_over_this_in_hse06_ev": 0.7, "unpaired_electrons": 1, "carriers": "on or beside the defect"}], "unpaired_electrons_tried_in_either_method": [1], "starts": {"HSE06": 5, "r²SCAN": 15}, "largest_force_ev_per_angstrom": 0.023, "relaxed_positions_of_atoms_that_moved_over_0.15_angstrom": {"Al1": [0.65, 9.79, 5.11], "Al2": [2.6, 11.29, 2.95], "Al3": [4.55, 9.89, 4.54], "Al5": [4.08, 1.94, 3.89], "Al12": [5.08, 5.02, 9.86], "Al14": [5.05, 4.46, 3.84], "Al16": [6.18, 0.71, 2.1], "Al17": [0.13, 8.6, 10.18], "Al18": [4.1, 2.66, 1.11], "Al19": [1.34, 1.21, 5.39], "Al21": [9.21, 8.5, 3.44], "Al22": [3.21, 9.44, 9.57], "Al24": [3.44, 7.43, 4.21], "Al26": [2.3, 7.84, 0.8], "Al27": [2.81, 8.53, 6.9], "Hf29": [7.9, 7.3, 10.32], "Hf30": [9.73, 8.64, 7.16], "Hf31": [6.94, 6.0, 7.56], "Hf33": [6.37, 9.42, 7.59], "Hf34": [1.21, 3.0, 2.33], "Hf35": [6.42, 6.82, 4.78], "Hf36": [5.73, 1.15, 9.77], "Hf37": [5.65, 2.9, 6.96], "Hf38": [8.61, 3.07, 8.64], "Hf39": [5.16, 8.82, 1.8], "Hf40": [1.28, 5.97, 2.95], "Hf42": [8.65, 5.6, 2.69], "O43": [10.1, 7.1, 2.89], "O44": [-0.83, 8.8, 5.04], "O46": [3.99, 9.22, 8.02], "O47": [5.01, 3.21, -0.34], "O48": [6.72, 5.11, 3.73], "O51": [6.58, 10.3, 2.1], "O52": [8.14, 5.79, 0.88], "O53": [8.24, 10.22, 7.04], "O54": [2.76, 7.65, 2.56], "O55": [5.93, 7.63, 6.65], "O59": [5.05, 4.78, 7.91], "O61": [4.46, 5.99, 4.56], "O63": [3.3, 8.94, 5.26], "O64": [6.22, 6.35, 9.53], "O65": [2.79, 6.83, 7.06], "O66": [4.87, 3.13, 2.66], "O67": [10.82, 11.47, 5.9], "O68": [7.75, 7.54, 3.38], "O69": [5.77, 10.22, 5.76], "O71": [8.19, 6.24, 5.87], "O72": [7.89, 7.99, 8.22], "O73": [8.2, 0.26, 4.54], "O77": [2.89, 0.61, 4.63], "O78": [1.9, 8.3, 9.8], "O79": [8.52, 5.31, 8.86], "O80": [8.77, 3.78, 3.75], "O82": [1.12, 10.3, 3.48], "O83": [5.18, 8.3, 3.8], "O84": [6.79, 8.4, 0.59], "O87": [1.78, 1.87, 6.94], "O88": [1.73, 6.14, 0.86], "O89": [4.36, 1.7, 8.22], "O90": [7.74, 1.52, 2.06], "O91": [5.02, 1.03, 0.8], "O92": [10.55, 4.68, 2.15], "O93": [3.79, 9.12, 11.22], "O94": [1.71, -0.08, 1.08], "O97": [9.97, 7.2, 9.92], "O99": [2.58, 11.1, 9.5], "O100": [10.16, 3.83, 7.51], "O103": [7.4, 3.98, 6.94], "O104": [2.46, 3.37, 0.67], "O105": [5.5, 0.81, 3.74], "O106": [4.67, 3.14, 5.15], "O107": [1.86, 6.8, 4.72], "O108": [2.97, 1.68, 2.45], "O109": [6.03, 10.66, 9.15], "O110": [6.71, 2.51, 8.82], "O111": [1.13, 8.99, 6.62], "I112": [4.95, 5.94, 1.39]}}, {"charge": "−1", "unpaired_electrons": 0, "carriers": "on or beside the defect", "lowest_of_the_charges_tried_at_fermi_levels": "above 5.05 eV", "formation_energy_in_r2scan_ev": 12.37, "correction_included_in_hse06_ev": -0.14, "bonds_of_the_added_I": "Al at 2.68, Hf at 3.00, Al at 3.00 Å", "shortest_new_or_shortened_unbridged_contacts_between_the_films_cations": ["Al12–Hf31 at 2.95 Å"], "other_minima": [{"uncorrected_energy_over_this_in_hse06_ev": 0.2, "unpaired_electrons": 2, "carriers": "some trapped elsewhere in the film"}], "unpaired_electrons_tried_in_either_method": [0, 2], "starts": {"HSE06": 3, "r²SCAN": 27}, "largest_force_ev_per_angstrom": 0.031, "relaxed_positions_of_atoms_that_moved_over_0.15_angstrom": {"Al1": [0.69, 9.82, 5.03], "Al2": [2.65, 11.2, 2.9], "Al3": [4.62, 9.78, 4.56], "Al5": [4.09, 1.86, 3.93], "Al6": [3.38, 5.39, 7.69], "Al9": [1.22, 5.93, 6.13], "Al10": [2.17, 4.97, 10.56], "Al11": [8.47, 0.77, 6.62], "Al12": [5.28, 4.64, 9.88], "Al13": [8.91, 1.35, 0.79], "Al14": [5.09, 4.35, 3.81], "Al16": [6.24, 0.63, 2.21], "Al18": [4.04, 2.48, 1.17], "Al19": [1.37, 1.24, 5.36], "Al21": [9.27, 8.45, 3.43], "Al22": [3.36, 9.49, 9.54], "Al23": [10.23, 5.95, 8.77], "Al25": [6.5, 0.18, 5.13], "Al26": [2.39, 7.83, 0.71], "Al27": [2.82, 8.51, 6.86], "Hf30": [9.77, 8.82, 7.16], "Hf32": [9.27, 1.66, 3.84], "Hf33": [6.31, 9.15, 7.81], "Hf34": [1.18, 2.96, 2.33], "Hf35": [6.45, 6.76, 4.71], "Hf36": [5.63, 1.06, 9.86], "Hf37": [5.62, 2.89, 7.04], "Hf38": [8.41, 3.3, 8.9], "Hf39": [5.23, 8.8, 1.79], "Hf40": [1.35, 5.97, 2.79], "Hf42": [8.73, 5.51, 2.64], "O43": [10.15, 7.05, 2.85], "O44": [-0.79, 8.81, 5.03], "O45": [10.63, 5.22, 5.15], "O46": [4.02, 9.17, 7.96], "O47": [4.89, 2.84, -0.35], "O48": [6.75, 5.03, 3.7], "O49": [3.55, 5.16, 9.43], "O51": [6.66, 10.22, 2.24], "O52": [8.2, 5.9, 0.87], "O53": [8.2, 10.32, 7.31], "O54": [2.86, 7.58, 2.49], "O59": [4.99, 4.9, 7.19], "O60": [10.3, 1.47, 1.98], "O61": [4.51, 5.91, 4.46], "O63": [3.35, 8.81, 5.22], "O64": [6.2, 7.44, 9.19], "O65": [2.69, 6.82, 7.05], "O66": [4.87, 3.04, 2.65], "O67": [10.83, 11.56, 5.56], "O68": [7.83, 7.46, 3.45], "O69": [5.77, 10.09, 5.86], "O70": [9.0, 1.19, 8.31], "O71": [7.92, 6.0, 5.94], "O72": [8.15, 7.96, 8.03], "O73": [8.14, 0.19, 4.68], "O74": [8.93, 2.99, 10.71], "O77": [2.91, 0.59, 4.67], "O78": [2.02, 8.35, 9.75], "O79": [8.49, 5.52, 8.98], "O80": [8.82, 3.65, 3.75], "O82": [1.22, 10.18, 3.38], "O83": [5.25, 8.22, 3.77], "O88": [1.87, 6.11, 0.72], "O89": [4.31, 1.71, 8.19], "O90": [7.79, 1.42, 2.21], "O91": [5.03, 0.85, 0.94], "O92": [10.58, 4.67, 2.06], "O93": [3.87, 9.13, 11.21], "O94": [1.78, -0.1, 1.02], "O95": [4.07, 10.2, 2.93], "O96": [7.7, 0.37, 10.75], "O98": [0.68, 2.25, 4.14], "O99": [2.63, 11.13, 9.48], "O101": [2.02, 4.47, 7.04], "O104": [2.45, 3.29, 0.67], "O105": [5.48, 0.7, 3.81], "O106": [4.72, 3.05, 5.14], "O107": [1.86, 6.71, 4.63], "O108": [2.95, 1.62, 2.48], "O109": [5.83, 10.55, 9.27], "O110": [6.69, 2.28, 8.84], "O111": [1.21, 9.14, 6.57], "I112": [5.06, 5.86, 1.21]}}]}